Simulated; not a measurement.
{"formula": "Ca2Sb2O7", "space_group": "Imma", "property": "Mössbauer parameters", "of": {"nucleus": "121Sb"}, "method": {"name": "r²SCAN", "program": "dft", "known_error": "In our tests its isomer shifts missed 16 measured ones by 0.5 mm/s on average, and its quadrupole couplings missed 83 measured ones of various elements, three of them Sb's, by 10% in the median."}, "notes": ["The parameters are for atoms at rest. The coupling is eQVzz, for a tabulated quadrupole moment Q of −543 mb (Stone, IAEA, INDC(NDS)-0833, 2021). A site's number counts its element's sites in the structure's order.", "The isomer shift is against InSb, from the density at the nucleus by a straight line that is fitted to measured shifts. In our tests that line put InSb itself at +0.47 mm/s, and not at zero. How well it ranks similar crystals hasn't been tested.", "Spin–orbit coupling is left out, which can move the gradients at and beside Sb. In our tests it moved some heavy elements' by next to nothing, and Bi's in Bi₂Se₃ by over half.", "The remaining notes are on the crystal's structure and ground state.", "The gap in r²SCAN is typically 20 to 30% too narrow, by our tests."], "caution": "The crystal's structure or ground state is in some doubt; see the notes after the results.", "values": {"sites": {"Sb1": {"isomer_shift_mm_per_s": 8.19, "quadrupole_coupling_mm_per_s": 6.13, "Vzz_1e21_V_per_m2": -14.0, "asymmetry": 0.29, "Vzz_axis": "towards a neighbouring O"}, "Sb2": {"isomer_shift_mm_per_s": 8.75, "quadrupole_coupling_mm_per_s": -1.5, "Vzz_1e21_V_per_m2": 3.41, "asymmetry": 0.42, "Vzz_axis": "towards a neighbouring O"}}, "mean_isomer_shift_mm_per_s": 8.47}, "structure": {"cell": {"a": 7.315, "b": 10.228, "c": 7.479}, "sites": [["Ca", "4a", 0, 0, 0], ["Ca", "4c", 0.25, 0.25, 0.25], ["Sb", "4b", 0, 0, 0.5], ["Sb", "4d", 0.25, 0.25, 0.75], ["O", "4e", 0, 0.25, 0.8472], ["O", "8h", 0, 0.0938, 0.2713], ["O", "16j", 0.2086, 0.1182, 0.5634]], "relaxed_in": "r²SCAN", "starting_structure": "a calculated one from the Materials Project"}, "ground_state": {"method": "r²SCAN", "program": "dft", "energy_above_hull_meV_per_atom": 0, "magnetic_order": "none"}, "notes_on_the_results": {"notes": ["By Löwdin's projections, Sb1's valence shell holds 0.98 s and 1.76 p electrons, of which the p orbital along the axis of Vzz holds 0.60 electrons, and the two across it 0.58 each on average; Sb2's valence shell holds 0.95 s and 1.77 p electrons, of which the p orbital along the axis of Vzz holds 0.58 electrons, and the two across it 0.59 each on average. These counts move charge from anions to cations, so they compare only between sites with like neighbours, and to about 0.03 electron. So small an imbalance says little about the gradient. In a few test crystals an s electron was worth about −19 mm/s of shift, and a p electron +1.", "The remaining notes are on the crystal's structure and ground state.", "Only estimates put some other structures of this formula higher, so one may still be lower. They rest partly on a stored DFT result in the DFT code's r²SCAN+rVV10, shifted by a fit to the scale of the DFT code's r²SCAN, and partly on structures that a learned potential relaxed, and DFT didn't."]}, "run_times": {"this_property": ["r²SCAN single point with electric field gradients (22 atoms, 5×5×5 k-mesh): 10 s on 4 vCPUs (AMD EPYC).", "r²SCAN single point (22 atoms, 5×5×5 k-mesh): 16 s on 4 vCPUs (AMD EPYC).", "Together these used 1.7 vCPU-minutes."]}}